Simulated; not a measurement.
{"formula": "Y6RhZn", "space_group": "I4/mmm", "property": "relaxed structure and formation energy", "method": {"name": "r²SCAN", "program": "dft", "known_error": "On alloys and other crystals with few anions or none in our tests, it missed measured formation enthalpies by 0.05 eV per atom and volumes by 1.5% on average. Its competing phases and elements may have used any of our builds. Put on one zero, their energies agreed within 0.13 meV per atom in nine of ten, but about one magnetic run in fifty ended in another state."}, "notes": ["A learned potential took the relaxation's first steps, and DFT finished it. No distortion of lower symmetry was looked for, except any that an order of spins or orbitals brings, so the crystal may be unstable against one.", "The hull is built from a list of measured and predicted phases of these elements, in the same method. Most of those were relaxed by a learned potential and then loosely by DFT, which in a few left the potential's cell as it was.", "In our tests the cohesive energies of 22 transition metals missed by 0.4 eV per atom on average, and a compound carries its elements' errors in proportion.", "The states at the Fermi level are averaged over about 0.1 eV.", "A label such as Y1 counts that element's sites, in the structure's order.", "The formation energy is relative to hcp Y (ferromagnetic in r²SCAN, unlike the real metal; the moments lower that metal by about 40 meV per Y atom), fcc Rh and hcp Zn.", "Our list of phases has no other structure of this formula, so none was compared.", "r²SCAN can give a metal moments that are too large, or that the real one lacks, and can choose the wrong order."], "caution": "Some of these results are doubtful; see the notes after them.", "values": {"formation_energy_eV_per_atom": -0.274, "energy_above_hull_meV_per_atom": 88, "cohesive_energy_eV_per_atom": 4.23, "band_gap_eV": 0.0, "states_at_fermi_level_per_eV_per_atom": 0.73, "unenhanced_sommerfeld_coefficient_mJ_per_K2_per_mol_of_atoms": 1.72, "density_g_per_cm3": 5.29, "volume_Å3_per_atom": 27.54, "magnetic_order": "antiferromagnetic", "kind_of_order_is_decided_in_this_method": true, "net_moment_μB_per_formula_unit": 0.0, "dimensions_of_bonding": 3, "is_polar": false, "nearest_neighbours_Å": {"Y–Rh": 3.01, "Y–Zn": 3.01, "Y–Y": 3.36}, "neighbours": {"Y1": "12 Y (4 at 3.53, 4 at 3.67 and 4 at 3.74 Å) [cuboctahedron]", "Y2": "2 Rh at 3.01 Å, 2 Zn at 3.01 Å and 9 Y at 3.36 to 3.74 Å", "Rh": "8 Y at 3.01 Å [cube]", "Zn": "8 Y at 3.01 Å [cube]"}, "shortest_distances_of_other_pairs_Å": {"Rh–Zn": 3.53}, "lowest_mixture_of_other_formulas": [{"formula": "Y3Rh", "space_group": "Pnma", "share_of_atoms": 0.5, "formation_energy_eV_per_atom": -0.52, "structure_is_from": "the Materials Project"}, {"formula": "Y2Zn", "space_group": "Pnma", "share_of_atoms": 0.375, "formation_energy_eV_per_atom": -0.273, "structure_is_from": "OQMD"}, {"formula": "Y", "share_of_atoms": 0.125}], "energy_above_that_mixture_meV_per_atom": 88}, "structure": {"cell": {"a": 4.994, "c": 17.671}, "sites": [["Y", "4e", 0, 0, 0.2524], ["Y", "8g", 0, 0.5, 0.0951], ["Rh", "2a", 0, 0, 0], ["Zn", "2b", 0, 0, 0.5]], "relaxed_in": "r²SCAN", "before_relaxation": {"source": "a calculated one from the Alexandria database", "space_group": "I4/mmm", "cell": {"a": 5.008, "c": 17.342}, "sites": [["Y", "4e", 0, 0, 0.252], ["Y", "8g", 0, 0.5, 0.0979], ["Rh", "2a", 0, 0, 0], ["Zn", "2b", 0, 0, 0.5]]}}, "notes_on_the_results": {"notes": ["In its magnetic order, a distortion strains the crystal by up to 0.5% and shifts atoms by up to 0.04 Å, which is averaged out in the structure that is given."]}, "run_times": {"relaxation_and_ground_state": ["The learned potential PET-MAD, first guess at the structure, which DFT may not use (8 atoms): 13 s on 4 vCPUs (Intel Xeon).", "r²SCAN single point, 7 runs: from 5 s (8 atoms, 147 k-points, light settings) to 37 s (16 atoms, 72 k-points, spin-polarised, light settings) on 4 vCPUs (AMD EPYC), summing to 1.9 min.", "r²SCAN single point, 9 runs (spin-polarised): from 16 s (8 atoms, 576 k-points) to 2.0 min (16 atoms, 288 k-points) on 16 vCPUs, summing to 6.8 min.", "r²SCAN relaxation, 4 runs (spin-polarised, 5 steps): from 18 s (8 atoms, 243 k-points) to 2.2 min (16 atoms, 120 k-points) on 16 vCPUs, summing to 4.4 min.", "r²SCAN single point, 2 runs (spin-polarised, light settings): 42 s (16 atoms, 72 k-points) and 77 s (8 atoms, 147 k-points) on 4 vCPUs (AMD EPYC).", "r²SCAN single point (16 atoms, 72 k-points, spin-polarised, light settings): 41 s on 16 vCPUs (AMD EPYC).", "r²SCAN single point with band energies (16 atoms, 288 k-points, bands at 178 k-points, spin-polarised): 1.9 min on 16 vCPUs (AMD EPYC).", "Together these used 4.0 vCPU-hours."]}}